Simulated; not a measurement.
{"formula": "Ag2HfTeO6", "space_group": "R3", "property": "effective masses", "method": {"name": "r²SCAN without spin–orbit coupling or phonons, as the bare bands' conductivity masses, averaged over each edge's carriers at 300 K", "program": "The DFT code and BoltzTraP2 26.3.1"}, "notes": ["A carrier's mass is the harmonic mean over directions.", "The distance to the next band is the least at one k-point, among the states within 0.1 eV of the edge.", "Spin–orbit coupling on its heavy atoms can change the masses markedly.", "Coordinates of k are in the reciprocal axes of the conventional cell.", "The remaining notes are on the crystal's structure and ground state.", "r²SCAN puts Cu's and Ag's filled d levels too high, so such a compound's gap is typically 0.8 to 1.5 eV too narrow, and can close."], "caution": "Some of these results are doubtful; see the notes after them.", "structure": {"cell": {"a": 5.444, "c": 16.259}, "sites": [["Ag", "3a", 0, 0, 0], ["Ag", "3a", 0, 0, 0.2729], ["Hf", "3a", 0, 0, 0.4749], ["Te", "3a", 0, 0, 0.7951], ["O", "9b", 0.0625, 0.6991, 0.5335], ["O", "9b", 0.0658, 0.344, 0.398]], "relaxed_in": "r²SCAN", "starting_structure": "a calculated one, made by putting other elements into a structure from the Materials Project or the Crystallography Open Database and relaxing it with the learned potential PET-OMat"}, "values": {"electron_mass_mₑ": 0.37, "electron_masses_by_direction_mₑ": {"in the ab plane": 0.35, "along c": 0.45}, "electron_density_of_states_mass_mₑ": 0.37, "effective_density_of_conduction_states_at_300_K_per_cm3": 5.6e+18, "conduction_bottom_at": "Γ", "distance_to_the_next_conduction_band_eV": 2.74, "hole_mass_mₑ": 4.0, "hole_masses_by_direction_mₑ": {"in the ab plane": 6.6, "along c": 2.2}, "hole_density_of_states_mass_mₑ": 13, "effective_density_of_valence_states_at_300_K_per_cm3": 1.2e+21, "valence_top_at": "near k = (0.31, −0.03, 0.67)", "distance_to_the_next_valence_band_eV": 0.0}, "ground_state": {"method": "r²SCAN", "program": "dft", "energy_above_hull_meV_per_atom": 42, "magnetic_order": "none"}, "notes_on_the_results": {"notes": ["The gap of these bands, 1.18 eV, is well under HSE06's with spin–orbit coupling, 2.31, so their edges may be other states than the real ones, or have other shapes."], "on_the_method": {"known_error": "We have no test on bands as narrow as its holes', whose masses depend strongly on the functional, and whose real carriers often hop as small polarons."}}, "run_times": {"this_property": ["r²SCAN single point with band energies, 2 runs (10 atoms, 81 k-points): 8 s (bands at 1 k-point) and 18 s (bands at 74 k-points) on 4 vCPUs (AMD EPYC).", "r²SCAN single point with band energies, 4 runs (10 atoms, 81 k-points): from 12 s (bands at 302 k-points) to 18 s (bands at 320 k-points) on 16 vCPUs (AMD EPYC), summing to 63 s.", "BoltzTraP2, band interpolation and Boltzmann transport (10 atoms, 4 bands, 606 irreducible k-points): 8 s on 4 vCPUs (Intel Xeon).", "Together these used 19 vCPU-minutes."]}}